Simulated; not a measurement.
{"formula": "Cs3WF7", "space_group": "P4/mbm", "property": "electric field gradients and quadrupole couplings", "method": {"name": "r²SCAN+U (U = 3 eV on W)", "program": "dft", "known_error": "In our tests on 74 crystals, none a known magnet or with a U, 83 quadrupole couplings lay typically 10% from the measured ones, but small ones can be far off, and in four salts with nearly degenerate d orbitals Fe's Mössbauer splittings were mostly 1.6 to 3 times too large."}, "notes": ["The gradients are for atoms at rest. Vzz is the tensor's principal value of largest size. A coupling is the size of eQVzz/h, for the isotope's tabulated quadrupole moment Q (Stone, IAEA, INDC(NDS)-0833, 2021). A site's number counts its element's sites in the structure's order.", "Spin–orbit coupling is left out, which can move the gradients at and beside W. In our tests it moved some heavy elements' by next to nothing, and Bi's in Bi₂Se₃ by over half.", "We haven't compared a gradient at W with measurement, so the known error doesn't cover it.", "The gradients are those of the magnetic state, whose order, uneven filling of the orbitals or slight distortion can give a site a gradient or an asymmetry that the structure's symmetry forbids. Where it makes a site's atoms differ, the largest is given. An NQR line leaves out the hyperfine field of that order, which would split it.", "The remaining notes are on the crystal's structure and ground state.", "The gap in r²SCAN+U may be too narrow, but a U on Mo or W can also open a gap in a crystal that is really a metal.", "The magnetic orders were compared without spin–orbit coupling, which is strong on W, and can change which is lowest.", "r²SCAN+U can choose the wrong magnetic order, or give one to a crystal that really has none."], "caution": "The crystal's structure or ground state is in some doubt; see the notes after the results.", "values": {"sites": {"Cs1": {"Vzz_1e21_V_per_m2": -0.85, "asymmetry": 0.0, "Vzz_axis": "along c (towards a neighbouring F)", "isotope": "133Cs", "quadrupole_coupling_size_MHz": 0.07, "highest_NQR_line_MHz": 0.015}, "Cs2": {"Vzz_1e21_V_per_m2": 3.86, "asymmetry": 0.55, "Vzz_axis": "along c (towards a neighbouring F)", "isotope": "133Cs", "quadrupole_coupling_size_MHz": 0.321, "highest_NQR_line_MHz": 0.067}, "W": {"Vzz_1e21_V_per_m2": -29.2, "asymmetry": 0.02}, "F1": {"Vzz_1e21_V_per_m2": 0.99, "asymmetry": 0.0}, "F2": {"Vzz_1e21_V_per_m2": 6.67, "asymmetry": 0.75}, "F3": {"Vzz_1e21_V_per_m2": 8.1, "asymmetry": 0.5}}}, "structure": {"cell": {"a": 8.414, "c": 6.552}, "sites": [["Cs", "2a", 0, 0, 0], ["Cs", "4h", 0.1913, 0.6913, 0.5], ["W", "2d", 0, 0.5, 0], ["F", "2b", 0, 0, 0.5], ["F", "4g", 0.1645, 0.6645, 0], ["F", "8k", 0.39, 0.89, 0.2282]], "relaxed_in": "r²SCAN+U (U = 3 eV on W)", "starting_structure": "a calculated one from the Alexandria database"}, "ground_state": {"method": "r²SCAN+U", "program": "dft", "energy_above_hull_meV_per_atom": 4, "magnetic_order": "ferromagnetic", "kind_of_order_is_decided_in_this_method": false}, "notes_on_the_results": {"notes": ["The remaining notes are on the crystal's structure and ground state.", "The magnetic order is undecided, since the lowest states are too close to rank with confidence.", "The electrons with a U may settle in several states, and this is the lowest that a search found in this cell."]}, "run_times": {"this_property": ["r²SCAN+U single point with electric field gradients (22 atoms, 96 k-points, spin-polarised): 22 s on 16 vCPUs (Intel Xeon)."]}}